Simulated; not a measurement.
{"formula": "Ba2Ag3GaAl4", "space_group": "P-4m2", "property": "optical response and colour of a metal", "method": {"name": "r²SCAN", "program": "dft", "known_error": "In our tests on 21 metals, its reflectance near 633 nm missed the measured one by 4 percentage points in the median, but by 19 to 28 in copper, TiN and AuAl₂, and in an earlier test by 38 in VN."}, "notes": ["The spectrum is that of independent particles, without local fields or spin–orbit coupling. The free electrons' damping isn't calculated, but taken as 0.1 eV. The transitions between bands are smeared by 0.1 eV, and their lifetimes, which would smooth peaks and dips, are left out.", "A reflectance is a flat surface's at normal incidence, and the colour is that of its mirror reflection in daylight. They and ε are means over polarisations. The film is free-standing and has that mean ε, and the sunlight is AM1.5G. The sphere is far smaller than the wavelength, and a value for a range is a mean over photon energy.", "r²SCAN puts the filled d bands of Ag too high, so any transitions from them begin too low, in a true metal by some tenths of an eV.", "The lowest plasmon is taken as the first energy at which ε₁ rises through zero with an ε₂ under 2, or under 5 if that zero is sharp. The strongest peak of energy loss can lie far higher. Over 8 eV ε₁ often grazes zero, so the plasmon can be many eV wide, and another zero could have counted. Its energy hasn't been tested against measurement."], "structure": {"cell": {"a": 4.569, "c": 11.243}, "sites": [["Ba", "2g", 0, 0.5, 0.2477], ["Ag", "1a", 0, 0, 0], ["Ag", "2g", 0, 0.5, 0.6267], ["Ga", "1b", 0.5, 0.5, 0], ["Al", "1c", 0.5, 0.5, 0.5], ["Al", "1d", 0, 0, 0.5], ["Al", "2g", 0, 0.5, 0.8744]], "relaxed_in": "r²SCAN", "starting_structure": "a calculated one from the Alexandria database"}, "values": {"unscreened_plasma_energy_of_free_electrons_eV": 4.28, "least_unscreened_plasma_energy_over_polarisations_eV": 2.89, "polarisation_of_plasmon_and_onset": "across c", "lowest_plasmon_eV": 11.1, "interband_onset_eV": null, "reflectance_percent": {"450 nm": 49, "550 nm": 60, "633 nm": 68, "650 nm": 68}, "permittivity_at_633_nm": {"ε1": -12, "ε2": 16}, "interband_ε2": {"0.5 eV": 83, "0.75 eV": 44, "1 eV": 28, "1.25 eV": 21, "1.5 eV": 21, "2 eV": 15, "3 eV": 9.8, "5 eV": 5.5}, "plasmonic_quality_−ε1/ε2_at_633_nm": 0.77, "colour_CIELAB": {"L*": 82, "a*": 4, "b*": 10, "C*": 11}, "sunlight_absorbed_by_an_opaque_piece_percent": 36, "daylight_through_a_10_nm_film_percent": 34, "width_of_hyperbolic_range_eV": 0.0, "absorption_of_a_small_sphere_in_water_um2_per_um3": {"400 to 700 nm": 22, "700 to 1350 nm": 5.4}, "mean_interband_ε2_from_800_to_2500_nm": 34}, "ground_state": {"method": "r²SCAN", "program": "dft", "energy_above_hull_meV_per_atom": 86, "magnetic_order": "none"}, "notes_on_the_results": {"notes": ["The free electrons' plasma energy is 4.28 eV (4.8 across c and 2.9 along c). The plasmon is given for light polarised across c, where the crystal conducts best. That polarisation's ε₁ first rises through zero at 1.51 eV, but with an ε₂ of 25 that is too damped to count as a plasmon. The lowest zero that is sharp, or has little loss, is the plasmon at 11.10 eV.", "For light polarised across c, the ε₂ of the transitions between bands is already over 1 at 0.3 eV, the lowest energy that is looked at, so no onset is given. A clear window, in which it stays under 1 just above the plasmon, is looked for only where the plasmon lies under 5 eV.", "At 633 nm, depending on the polarisation, it reflects 70% across c and 64% along c, a contrast of 6 points.", "The absorption of a small sphere of it in water has no strong, clear peak between 0.5 and 5 eV, but rises to 104 μm² per μm³ by 5 eV. The sphere's plasmon needs ε₁ near −3.5 and a small ε₂.", "From 2.43 eV to 3.74 eV, ε₁ is negative for one polarisation and positive for another, and that is the widest of several such stretches. But to count as hyperbolic it has to be larger in size than ε₂ in both, and no such range is 0.05 eV wide. Within that stretch it comes nearest at 2.72 eV, where ε is −5.7 + 9.9i across c and 3.0 + 8.2i along c."]}, "run_times": {"this_property": ["r²SCAN single point with independent-particle optics (10 atoms, 256 k-points, 128-point k-mesh for the optics, 130 bands, k·p interpolation between the k-points): 1.8 min on 4 vCPUs (AMD EPYC)."]}}